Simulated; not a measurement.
{"formula": "IrInSn", "space_group": "F-43m", "property": "Mössbauer parameters", "of": {"nucleus": "193Ir"}, "method": {"name": "r²SCAN", "program": "dft", "known_error": "In our tests its isomer shifts missed 7 measured ones by 0.12 mm/s on average, of a range of 2.5, but none was in an alloy."}, "notes": ["The parameters are for atoms at rest. They are calculated with harder PAW data than usual. Velocities are for the γ ray of 73 keV.", "The isomer shift is against Ir metal, from the density at the nucleus by a straight line that is fitted to the measured shifts of 7 sites. So few sites make the known error itself unsure, and five of them are complex ions, which we calculated in salts of our own choice.", "The values leave out spin–orbit coupling."], "values": {"sites": {"Ir": {"isomer_shift_mm_per_s": 0.12, "quadrupole_splitting_mm_per_s": 0}}}, "structure": {"cell": {"a": 6.346}, "sites": [["Ir", "4a", 0, 0, 0], ["In", "4c", 0.25, 0.25, 0.25], ["Sn", "4d", 0.75, 0.75, 0.75]], "relaxed_in": "r²SCAN", "starting_structure": "a calculated one from the Alexandria database"}, "ground_state": {"method": "r²SCAN", "program": "dft", "energy_above_hull_meV_per_atom": 32, "magnetic_order": "none"}, "notes_on_the_results": {"notes": ["By Löwdin's projections, Ir's d orbitals hold 8.30 electrons. These counts move charge from anions to cations, so they compare only between sites with like neighbours, and to about 0.03 electron."]}, "run_times": {"this_property": ["r²SCAN single point with electric field gradients, 2 runs (3 atoms, 800 eV cutoff): 33 s (18×18×18 k-mesh) and 83 s (25×25×25 k-mesh) on 4 vCPUs.", "r²SCAN single point (3 atoms, 15×15×15 k-mesh): 9 s on 4 vCPUs (AMD EPYC).", "Together these used 8.3 vCPU-minutes."]}}